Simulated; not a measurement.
{"formula": "YPSe", "space_group": "Pnma", "property": "relaxed structure and formation energy", "method": {"name": "r²SCAN", "program": "dft", "known_error": "On compounds other than oxides and halides in our tests, it missed measured formation enthalpies by 0.06 eV per atom and volumes by 1.6% on average. Its competing phases and elements may have used any of our builds. Put on one zero, their energies agreed within 0.13 meV per atom in nine of ten, but about one magnetic run in fifty ended in another state."}, "notes": ["A learned potential took the relaxation's first steps, and DFT finished it. No distortion of lower symmetry was looked for, except any that an order of spins or orbitals brings, so the crystal may be unstable against one.", "The hull is built from a list of measured and predicted phases of these elements, in the same method. Most of those were relaxed by a learned potential and then loosely by DFT, which in a few left the potential's cell as it was.", "In our tests the cohesive energies of 22 transition metals missed by 0.4 eV per atom on average, and a compound carries its elements' errors in proportion.", "The formation energy is relative to hcp Y (ferromagnetic in r²SCAN, unlike the real metal; the moments lower that metal by about 40 meV per Y atom), black P (measured enthalpies usually start from red P or else from white P, which lies higher) and trigonal Se."], "caution": "Some of these results are doubtful; see the notes after them.", "values": {"formation_energy_eV_per_atom": -1.625, "energy_above_hull_meV_per_atom": 30, "cohesive_energy_eV_per_atom": 4.97, "band_gap_eV": 0.09, "gap_is_direct": false, "least_direct_gap_eV": 0.25, "density_g_per_cm3": 5.19, "volume_Å3_per_atom": 21.19, "magnetic_order": "none", "dimensions_of_bonding": 3, "is_polar": false, "nearest_neighbours_Å": {"P–P": 2.36, "Y–Se": 2.9}, "neighbours": {"Y": "5 Se (2 at 2.90, 2 at 2.93 and 1 at 3.08 Å) and 4 P (1 at 2.90, 1 at 2.98 and 2 at 3.00 Å)", "P": "2 P at 2.36 Å (106° apart) and 4 Y (1 at 2.90, 1 at 2.98 and 2 at 3.00 Å)", "Se": "5 Y (2 at 2.90, 2 at 2.93 and 1 at 3.08 Å)"}, "shortest_distances_of_other_pairs_Å": {"Y–Y": 3.76}, "lowest_mixture_of_other_formulas": [{"formula": "Y2Se3", "space_group": "Fddd", "share_of_atoms": 0.556, "formation_energy_eV_per_atom": -2.198, "structure_is_from": "the Materials Project"}, {"formula": "YP5", "space_group": "P2_1/m", "share_of_atoms": 0.333, "formation_energy_eV_per_atom": -0.655, "structure_is_from": "the Materials Project"}, {"formula": "YP", "space_group": "Fm-3m", "share_of_atoms": 0.111, "formation_energy_eV_per_atom": -1.872, "structure_is_from": "the Materials Project"}], "energy_above_that_mixture_meV_per_atom": 23}, "structure": {"cell": {"a": 7.205, "b": 3.76, "c": 9.387}, "sites": [["Y", "4c", 0.2176, 0.25, 0.1614], ["P", "4c", 0.0865, 0.25, 0.4629], ["Se", "4c", 0.0881, 0.25, 0.849]], "relaxed_in": "r²SCAN", "before_relaxation": {"source": "a calculated one from the Alexandria database", "space_group": "Pnma", "cell": {"a": 7.192, "b": 3.771, "c": 9.418}, "sites": [["Y", "4c", 0.2183, 0.25, 0.1611], ["P", "4c", 0.0877, 0.25, 0.4628], ["Se", "4c", 0.0899, 0.25, 0.8502]]}}, "notes_on_the_results": {"notes": ["With a gap as narrow as this crystal's, r²SCAN can put the wrong valley lowest, as it does in Ge.", "Through its 4 P and 5 Se, Y shares faces with 4 Y, edges with 8 Y, and corners with 4 Y.", "The crystal lies 30 meV per atom above another structure of this formula, one built by analogy with a form of YPS, in space group Pnma too but with its atoms arranged differently. That structure has a formation energy of −1.655 eV per atom and 21.7 Å³ per atom, and is listed with 24 atoms in its primitive cell. On its own mesh of k-points, that structure's gap is 0.7 eV in r²SCAN (a full calculation, which looks between those k-points, may find it up to 1 eV narrower, or closed).", "No lower state came from starting with parallel spins.", "The band gap is indirect, from the zone-boundary point k = (0.5, 0, 0.5) to Γ. The least direct gap lies at the zone-boundary point k = (0.5, 0, 0.5). Here k is in the reciprocal axes of the conventional cell.", "In r²SCAN, a gap as narrow as this crystal's is often half the real one, or less."]}, "run_times": {"relaxation_and_ground_state": ["The learned potential PET-MAD, first guess at the structure, which DFT may not use (12 atoms): 5 s on 4 vCPUs (AMD EPYC).", "r²SCAN single point, 5 runs (12 atoms): from 11 s (126 k-points, light settings) to 21 s (40 k-points, spin-polarised) on 4 vCPUs (Intel Xeon), summing to 83 s.", "r²SCAN single point (12 atoms, 360 k-points): 10 s on 16 vCPUs (Intel Xeon).", "r²SCAN relaxation (12 atoms, 144 k-points, 6 steps): 10 s on 16 vCPUs (AMD EPYC).", "r²SCAN single point with band energies (12 atoms, 96 k-points, bands at 102 k-points): 12 s on 16 vCPUs (Intel Xeon).", "r²SCAN single point with band energies, 2 runs (12 atoms, 96 k-points): 11 s (bands at 4 k-points) and 16 s (bands at 25 k-points) on 4 vCPUs (Intel Xeon).", "Together these used 16 vCPU-minutes."]}}